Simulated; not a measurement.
{"title": "Dissociative adsorption, on W(110), with half a layer of O in threefold hollows (2×1): Hf(NMe₂)₄ dissociates at its bond to NMe₂", "sort": "dissociative adsorption", "process": "Steps of this sort occur in chemical vapour and atomic layer deposition. These molecules and this surface are one of many combinations that were calculated for comparison, and need not be a working process.", "equation": "Hf(NMe₂)₄ → Hf(NMe₂)₃* + NMe₂*", "notation": "A star marks what is bound to the surface. NMe₂ is dimethylamido.", "surface": "W(110), with half a layer of O in threefold hollows (2×1)", "molecules": ["Hf(NMe₂)₄, tetrakis(dimethylamido)hafnium (TDMAH)"], "series": [{"series": "on several surfaces: Hf(NMe₂)₄ dissociates at its bond to NMe₂", "what_changes": "the surface", "here": "W(110), with half a layer of O in threefold hollows (2×1)"}, {"series": "on W(110), with half a layer of O in threefold hollows (2×1): M(NMe₂)₄ dissociates at its bond to NMe₂", "what_changes": "the central atom M", "here": "Hf"}, {"series": "on W(110), with half a layer of O in threefold hollows (2×1): HfL₄ dissociates at its bond to L", "what_changes": "the ligand L", "here": "NMe₂"}], "method": {"slab": "The slab was cut from the bulk crystal, with 4 atomic layers. The lowest 2 are held at the bulk's places. The cell has r²SCAN+rVV10's own lattice constants. For this record DFT relaxed all but the 32 held atoms of the slab's 72 (W₆₄O₈), in a periodic cell of 10.95 by 10.95 Å at 109° (1.13 nm²) that is 27.5 Å high.", "dft": "Plane-wave PAW DFT in our DFT code, with a cutoff of 540 eV (around which the plane waves fade out), a 3×3 mesh of k-points centred on Γ, Gaussian smearing of 0.2 eV and a dipole correction. Each gas is one molecule in a box, at the same cutoff. Structures were converged on r²SCAN+rVV10's own forces, to 0.03 eV/Å unless a doubt says otherwise, by our optimiser, in which a learned potential only chooses the next point. Each energy is then a single point with a search for lower electronic states, magnetic ones included. The values in rev-vdW-DF2 and RPBE are such single points on r²SCAN+rVV10's structures, and not those methods' own minima or saddles. RPBE has no dispersion term, so can put a state that dispersion binds, as it does a large adsorbed molecule, far too high.", "search": "Paths were searched with the potential PET-MAD (PET-MAD-S 1.6, learned from r²SCAN without spin), with D3(BJ) added. From 18 choices of reacting atoms it relaxed 224 poses with the bonds half made, tried to climb from 33 of them to saddles, and drove the bonds from 20 other starts, and found 21 paths, repeats included. The choices were of these sorts: with the molecule's Hf brought to an O atom bonded to three W, and its N to a W atom bonded to one O and ten W; with the molecule's Hf brought to an O atom bonded to three W, and its N to a W atom bonded to two O and ten W; over one W atom; with the molecule's Hf brought to a W atom bonded to one O and ten W, and its N to a W atom bonded to one O and ten W; with the molecule's Hf brought to a W atom bonded to two O and ten W, and its N to a W atom bonded to one O and ten W; with the molecule's Hf brought to a W atom bonded to one O and ten W, and its N to a W atom bonded to two O and ten W; with only the ligand brought to a W atom bonded to one O and ten W. A second learned potential made 192 further searches for saddles and relaxed 200 poses of the adsorbed gas. 6 of the lowest paths were then tried in DFT. The record gives one that runs downhill from the gas if there is one, and otherwise the lowest, preferring those without side reactions. Each saddle has a negative curvature in DFT, and was followed down on both sides. A lower path, or another reaction altogether, may exist. Any barrier between the gas and the path's start wasn't searched for in DFT.", "zero_point_terms": "They are harmonic, from the vibrations of 15 atoms at and around the reacting bonds, with all the others held. Each is for r²SCAN+rVV10's own states, and needn't suit a method whose value is between others. None is given for a value whose free molecule isn't wholly among those atoms.", "warnings": "The optimiser's points go through the program's interface for dynamics, which can warn of a trajectory's energy whenever the search jumps to an unrelated structure. A real change of electronic state at a given structure shows against its single point, and is then listed as a doubt."}, "known_errors": ["This sort of step missed our check against measurements. Against 10 barriers from the gas to the dissociation of H₂, CH₄ and NH₃ on elemental metals, derived from experiments, r²SCAN+rVV10 was off by 0.34 eV on average (55% of their mean size), and too low in 9. Of 24 differences over 0.3 eV between those cases, r²SCAN+rVV10 had the right sign in 24, and was off by 0.26 eV (35%) on average. Most of the references are for a rigid face, where ours relaxes. That of H₂ on Ru is on the way in from the gas, where ours is a later saddle. No precursor was checked.", "In 97 random steps of this kind, searched with one potential, a second search with twice the tries found a path more than 0.1 eV lower, or one with no barrier, in 16, where barriers averaged 0.9 eV. Three slower ones hadn't ended, and neither search can find a mechanism that wasn't among its routes.", "On our structures, mostly of non-metals, VASP's single points repeated 133 of r²SCAN+rVV10's barriers to 0.008 eV on average (1% of their mean size), and 159 reaction energies to 0.012 eV (1%). A finer k-mesh moved such values by under 0.01 eV on average (under 1%), and by 0.17 eV at most.", "Energies are electronic ones, extrapolated to no smearing, with no zero-point, thermal or entropy terms and no spin–orbit coupling. They hold for this slab and coverage, and the slab's size wasn't varied for this case."], "doubts": ["Some of these results are doubtful; see the notes after them."], "reacting_bonds": {"site_and_mechanism": "with the molecule's Hf brought to a W atom bonded to two O and ten W, and its N to a W atom bonded to one O and ten W", "bonds_to_break": ["Hf73–N84"], "pairs_that_the_search_drew_together": ["Hf73–W53", "N84–W57"]}, "outcome": "One saddle was found on the path.", "values": [{"quantity": "barrier, for a later part of the step", "definition": "The energy of the saddle less that of the path's start.", "eV": {"r²SCAN+rVV10": 0.03, "rev-vdW-DF2": 0.03, "RPBE": 0.06}, "agreement": "The slab's 2 methods with dispersion span 0.00 eV.", "zero_point_term_to_add_eV": {"r²SCAN+rVV10": -0.01}}, {"quantity": "saddle's energy from the gas, for a later part of the step", "definition": "The energy of the saddle less that of the reactants apart. It's negative where the saddle lies below the gas's level.", "eV": {"r²SCAN+rVV10": -3.02, "rev-vdW-DF2": -2.43, "RPBE": 1.03}, "agreement": "The slab's 2 methods with dispersion agree on the sign, and span 0.59 eV, or 20% of r²SCAN+rVV10's value. RPBE, without dispersion, has the opposite sign to r²SCAN+rVV10."}, {"quantity": "reverse barrier, for a part of the step", "definition": "The energy of the saddle less that of the path's end.", "eV": {"r²SCAN+rVV10": 0.26, "rev-vdW-DF2": 0.24, "RPBE": 0.07}, "agreement": "The slab's 2 methods with dispersion span 0.02 eV, or 8% of r²SCAN+rVV10's value.", "zero_point_term_to_add_eV": {"r²SCAN+rVV10": -0.01}}, {"quantity": "largest rise", "definition": "Each method's own largest rise from one state to a later one, between the reactants and the products, among the states that it calculated. In r²SCAN+rVV10 it's from the path's start to the saddle.", "eV": {"r²SCAN+rVV10": 0.03, "rev-vdW-DF2": 0.03, "RPBE": 1.03}, "agreement": "The slab's 2 methods with dispersion span 0.00 eV.", "zero_point_term_to_add_eV": {"r²SCAN+rVV10": -0.01}}, {"quantity": "reaction energy", "definition": "The energy of the path's end less that of the reactants apart. It's negative where the step releases energy. The product is the minimum in which this path ends, and may not be the lowest.", "eV": {"r²SCAN+rVV10": -3.28, "rev-vdW-DF2": -2.66, "RPBE": 0.95}, "agreement": "The slab's 2 methods with dispersion agree on the sign, and span 0.62 eV, or 19% of r²SCAN+rVV10's value. RPBE, without dispersion, has the opposite sign to r²SCAN+rVV10."}, {"quantity": "reaction energy to the lowest product found", "definition": "The same equation's energy, to the lowest product of a separate search over sites and conformers, which a learned potential proposed and DFT relaxed. No path to that product was calculated. This case's series take this value. Its route or site, before it relaxed: with the molecule's Hf brought to an O atom bonded to three W, and its N to a W atom bonded to two O and ten W. In it O72 is bonded to W64, Hf73, W60 and W61; Hf73 is bonded to N84, N93, O72, N102, O69, W57, W61 and W60; N75 is bonded to C74, C76, W52 and W64.", "eV": {"r²SCAN+rVV10": -3.62, "rev-vdW-DF2": -3.05, "RPBE": 0.25}, "agreement": "The slab's 2 methods with dispersion agree on the sign, and span 0.57 eV, or 16% of r²SCAN+rVV10's value. RPBE, without dispersion, has the opposite sign to r²SCAN+rVV10."}], "notes": ["In the potential, 2 of the 21 paths that were found reached the product with no saddle.", "No rate is given, since the barrier or the vibrations that were calculated don't support one."], "states": {"about": "All of these are r²SCAN+rVV10's, unless a key names another method. An atom's number is its place in the cell, and a bonded neighbour is any atom within about 1.3 times the sum of the covalent radii, which at a saddle can be a mere contact. Energies count from the surface before the step, with any arriving gas far away. An imaginary wavenumber is from DFT's curvature along a direction that the optimiser's model gave, so its size is a lower limit. Where a molecule has no bound empty level, its LUMO is a state of its box. A d band's centre is taken from 10 eV below the Fermi level to 5 eV above. The dipole is the whole cell's, and is positive where its positive end is on top.", "in_order": [{"state": "the surface before the step", "is": "a minimum", "bonded_neighbours_Å": {"W53": "O65 2.05, O68 2.07, 10 W at 2.63 to 3.19", "W57": "O69 2.04, 10 W at 2.63 to 3.20"}, "bader_charges_e": {"W53": 0.65, "W57": 0.38}, "work_function_eV": 5.13, "d_band_centres_from_the_fermi_level_eV": {"W53": -0.48, "W57": -0.55}, "dipole_e_Å": 0.0}, {"state": "the arriving gas", "is": "a molecule of HfC₈H₂₄N₄", "lengths_Å": {"Hf73–N84": 2.04}, "bonded_neighbours_Å": {"Hf73": "N75 2.03, N93 2.03, N102 2.04, N84 2.04", "N84": "C83 1.44, C85 1.45, Hf73 2.04"}, "bader_charges_e": {"Hf73": 2.4, "N84": -1.27}, "homo_lumo_gap_eV": {"r²SCAN+rVV10": 4.44}}, {"state": "the path's start", "is": "a minimum", "energy_eV": -3.05, "lengths_Å": {"Hf73–N84": 2.48, "Hf73–W53": 3.12, "N84–W57": 2.38}, "bonded_neighbours_Å": {"W53": "O65 2.06, O68 2.17, N84 2.51, 10 W at 2.55 to 3.24, Hf73 3.12", "W57": "O69 2.09, N84 2.38, 10 W at 2.55 to 3.26", "Hf73": "N93 2.05, N102 2.05, N75 2.25, N84 2.48, O65 2.20, O68 2.25, W53 3.12, W49 3.48", "N84": "C83 1.48, C85 1.49, W57 2.38, W53 2.51, Hf73 2.48"}, "bader_charges_e": {"W53": 0.64, "W57": 0.61, "Hf73": 2.52, "N84": -1.22, "sum over the atoms from the gas": 0.28}, "work_function_eV": 3.56, "dipole_e_Å": 0.97, "other_bonds_since_the_reactants": "W49–Hf73, W49–N75, W53–N84, O65–Hf73 and O68–Hf73 formed"}, {"state": "the saddle", "is": "a saddle", "energy_eV": -3.02, "lengths_Å": {"Hf73–N84": 2.84, "Hf73–W53": 3.16, "N84–W57": 2.24}, "imaginary_wavenumber_per_cm": 24, "bonded_neighbours_Å": {"W53": "O65 2.06, O68 2.17, N84 2.37, 10 W at 2.55 to 3.24, Hf73 3.16", "W57": "O69 2.09, N84 2.24, 10 W at 2.55 to 3.25", "Hf73": "N93 2.05, N102 2.05, N75 2.19, O65 2.18, O68 2.22, W53 3.16, W49 3.34", "N84": "C83 1.48, C85 1.48, W57 2.24, W53 2.37"}, "bader_charges_e": {"W53": 0.69, "W57": 0.66, "Hf73": 2.5, "N84": -1.21, "sum over the atoms from the gas": 0.29}, "work_function_eV": 3.52, "dipole_e_Å": 0.99, "other_bonds_since_the_reactants": "W49–Hf73, W49–N75, O65–Hf73 and O68–Hf73 formed"}, {"state": "the path's end", "is": "a minimum", "energy_eV": -3.28, "lengths_Å": {"Hf73–N84": 3.66, "Hf73–W53": 3.37, "N84–W57": 2.13}, "bonded_neighbours_Å": {"W53": "O65 2.05, O68 2.16, N84 2.26, 10 W at 2.59 to 3.25, Hf73 3.37", "W57": "O69 2.09, N84 2.13, 10 W at 2.59 to 3.23", "Hf73": "N102 2.05, N93 2.06, N75 2.20, O68 2.16, O65 2.32, C76 2.67, W49 3.01, W52 3.18, W53 3.37", "N84": "C83 1.46, C85 1.48, W57 2.13, W53 2.26"}, "bader_charges_e": {"W53": 0.8, "W57": 0.7, "Hf73": 2.4, "N84": -1.18, "sum over the atoms from the gas": 0.27}, "work_function_eV": 3.52, "dipole_e_Å": 0.99, "other_bonds_since_the_reactants": "W49–Hf73, W49–N75, W52–Hf73, W53–N84, O65–Hf73 and O68–Hf73 formed"}]}, "structures": {"about": "Positions in Å of the reacting groups and the atoms that hold them, with the vacuum along +z. The slab is periodic in its plane, so two bonded atoms may be printed a cell apart. The minima and saddles are r²SCAN+rVV10's.", "the path's start": "W49 3.49 5.16 12.89; W52 4.43 2.64 12.63; W53 6.44 5.18 12.73; W57 8.99 5.21 12.77; O65 5.16 6.18 13.99; O68 5.86 3.48 13.94; Hf73 5.52 4.84 15.69; C74 2.70 6.07 15.76; N75 3.33 4.86 15.16; C76 2.64 3.71 15.79; H77 1.64 6.12 15.48; H78 2.76 6.02 16.85; H79 3.20 6.98 15.43; H80 2.88 3.67 16.86; H81 2.96 2.77 15.34; H82 1.56 3.78 15.67; C83 8.11 6.59 15.49; N84 7.80 5.30 14.83; C85 8.49 4.26 15.63; H86 7.57 7.41 15.01; H87 7.79 6.57 16.54; H88 9.18 6.80 15.46; H89 8.25 4.38 16.69; H90 9.58 4.35 15.54; H91 8.20 3.25 15.32; C92 4.96 6.02 18.53; N93 5.36 6.26 17.16; C94 5.43 7.69 16.92; H95 4.75 4.97 18.71; H96 4.04 6.59 18.76; H97 5.72 6.35 19.25; H98 5.62 7.92 15.87; H99 4.49 8.18 17.19; H100 6.23 8.17 17.51; C101 5.30 1.82 16.55; N102 5.71 3.18 16.88; C103 6.45 3.16 18.13; H104 4.83 1.77 15.56; H105 6.16 1.14 16.53; H106 4.58 1.44 17.29; H107 6.81 4.15 18.39; H108 5.84 2.79 18.96; H109 7.32 2.49 18.05", "the saddle": "W49 3.48 5.18 12.86; W52 4.43 2.66 12.64; W53 6.46 5.18 12.77; W57 9.01 5.20 12.77; O65 5.12 6.15 14.00; O68 5.89 3.46 13.95; Hf73 5.25 4.73 15.65; C74 2.64 6.29 15.75; N75 3.13 5.00 15.21; C76 2.32 3.96 15.87; H77 1.60 6.45 15.45; H78 2.68 6.28 16.85; H79 3.24 7.13 15.40; H80 2.56 3.93 16.94; H81 2.51 2.97 15.44; H82 1.25 4.17 15.76; C83 8.08 6.57 15.41; N84 7.85 5.31 14.68; C85 8.33 4.23 15.58; H86 7.57 7.41 14.91; H87 7.67 6.51 16.41; H88 9.15 6.80 15.47; H89 7.92 4.38 16.59; H90 9.42 4.26 15.67; H91 8.04 3.24 15.23; C92 5.06 5.90 18.52; N93 5.34 6.16 17.11; C94 5.46 7.60 16.91; H95 4.80 4.86 18.69; H96 4.21 6.52 18.85; H97 5.92 6.16 19.16; H98 5.57 7.85 15.85; H99 4.56 8.11 17.27; H100 6.31 8.02 17.46; C101 4.81 1.77 16.39; N102 5.37 3.05 16.82; C103 6.19 2.85 18.00; H104 4.30 1.85 15.43; H105 5.60 1.02 16.27; H106 4.08 1.39 17.12; H107 6.66 3.78 18.32; H108 5.60 2.46 18.84; H109 6.98 2.12 17.79", "the path's end": "W49 3.50 5.20 12.78; W52 4.44 2.68 12.68; W53 6.46 5.16 12.83; W57 9.05 5.21 12.75; O65 5.06 6.04 14.05; O68 5.93 3.43 14.02; Hf73 4.54 4.25 15.44; C74 2.41 6.62 15.61; N75 2.65 5.30 15.02; C76 1.90 4.34 15.85; H77 1.40 6.97 15.38; H78 2.51 6.57 16.70; H79 3.14 7.35 15.25; H80 2.29 4.35 16.88; H81 1.98 3.33 15.45; H82 0.84 4.58 15.89; C83 7.95 6.59 15.32; N84 7.91 5.34 14.55; C85 8.28 4.29 15.53; H86 7.45 7.42 14.79; H87 7.38 6.46 16.25; H88 8.98 6.88 15.55; H89 7.63 4.37 16.41; H90 9.32 4.43 15.84; H91 8.19 3.29 15.10; C92 5.37 4.79 18.38; N93 5.13 5.38 17.06; C94 5.20 6.83 17.18; H95 5.24 3.71 18.36; H96 4.67 5.20 19.12; H97 6.38 5.02 18.74; H98 5.13 7.31 16.21; H99 4.38 7.21 17.82; H100 6.13 7.15 17.66; C101 3.31 1.38 16.54; N102 4.31 2.39 16.27; C103 5.62 1.85 16.62; H104 2.30 1.70 16.27; H105 3.52 0.46 15.98; H106 3.31 1.11 17.61; H107 6.42 2.55 16.41; H108 5.66 1.62 17.70; H109 5.84 0.93 16.06"}, "notes_on_the_results": {"doubts": ["At the path's start Hf73–N84 parted already. No saddle was located for that, and one may lie higher.", "Another proposed path, which might be lower, came to nothing in DFT. The path has a hump, at which no saddle was found.", "In the saddle the molecule comes within 2.8 Å of its periodic image, so the values are those of a crowded layer."]}, "run_times": ["search for the step's paths with the learned potential PET-MAD and D3(BJ) (109 atoms): 3,283 s on 16 vCPUs (Intel Xeon).", "first guesses at the step's saddles with the learned potential PET-MAD and D3(BJ) (109 atoms): 356 s on 16 vCPUs (Intel Xeon).", "searches for saddles and their ends with a learned potential, and not DFT, 3 runs (109 atoms): 19 to 972 s each on one shared H100.", "turning groups about their bonds, with no energies: 2 s on 4 vCPUs (AMD EPYC).", "relaxations with a learned potential, and not DFT, 2 runs (109 atoms): 56 to 107 s each on one shared H100.", "checks of the proposed structures with the learned potential PET-MAD and D3(BJ), 2 runs (109 atoms): 44 to 181 s each on 8 vCPUs (AMD EPYC, Intel Xeon).", "r²SCAN+rVV10 relaxation in our DFT code, with the learned potential PET-MAD choosing the steps, 9 runs (72 to 109 atoms): 164 to 722 s each on 16 vCPUs (AMD EPYC, Intel Xeon).", "r²SCAN+rVV10 single point in our DFT code, with a search for lower electronic states, 12 runs (72 to 109 atoms): 691 to 4,975 s each on 16 vCPUs (AMD EPYC, Intel Xeon).", "r²SCAN+rVV10 relaxation of a molecule in our DFT code, with the learned potential PET-MAD choosing the steps (37 atoms): 97 s on 16 vCPUs (AMD EPYC).", "r²SCAN+rVV10 single point of a molecule in our DFT code, with a search for lower electronic states (37 atoms): 53 s on 16 vCPUs (AMD EPYC).", "r²SCAN+rVV10 search for saddles and their ends in our DFT code, with the learned potential PET-MAD choosing the steps (109 atoms): 22,373 s on 16 vCPUs (Intel Xeon 6975P-C).", "search for the lowest product with the learned potential PET-MAD and D3(BJ) (109 atoms): 594 s on 16 vCPUs (AMD EPYC).", "rev-vdW-DF2 single point in our DFT code, with a search for lower electronic states, 2 runs (72 to 109 atoms): 506 to 997 s each on 16 vCPUs (AMD EPYC, Intel Xeon).", "RPBE single point in our DFT code, with a search for lower electronic states, 2 runs (72 to 109 atoms): 451 to 574 s each on 16 vCPUs (Intel Xeon).", "rev-vdW-DF2 single point of a molecule in our DFT code, with a search for lower electronic states (37 atoms): 39 s on 16 vCPUs (AMD EPYC).", "RPBE single point of a molecule in our DFT code, with a search for lower electronic states (37 atoms): 22 s on 16 vCPUs (AMD EPYC).", "rev-vdW-DF2 single points on 3 structures in our DFT code, with a search for lower electronic states (109 atoms): 1,692 s on 16 vCPUs (AMD EPYC).", "RPBE single points on 3 structures in our DFT code, with a search for lower electronic states (109 atoms): 2,237 s on 16 vCPUs (Intel Xeon).", "r²SCAN+rVV10 force constants by finite differences in our DFT code, 5 runs (37 to 109 atoms): 568 to 6,731 s each on 16 vCPUs (AMD EPYC, Intel Xeon)."]}